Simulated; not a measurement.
{"formula": "RbNa2Cd2F7", "space_group": "I4/mmm", "property": "spin–orbit splittings at the band edges", "method": {"name": "r²SCAN with spin–orbit coupling", "program": "dft", "known_error": "In our tests on 11 semiconductors with no atom heavier than tellurium, r²SCAN's split-off energies were typically 5% under the measured ones (in Carrier and Wei, arXiv:cond-mat/0403409), while its gaps are usually too narrow, and its spin splittings have had only one test against measurement (Sakano et al., arXiv:1205.3005)."}, "notes": ["The bands, and so the gap, were made self-consistent with spin–orbit coupling, with no atom moved.", "The crystal has an inversion, which with time reversal keeps every level twofold, so no band's spins are split.", "Coordinates of k are in the reciprocal axes of the conventional cell.", "The remaining notes are on the crystal's structure and ground state.", "The gap of a halide in r²SCAN is typically 25 to 35% too narrow, by our tests."], "values": {"r²SCAN_gap_without_the_coupling_eV": 4.1, "r²SCAN_gap_with_the_coupling_eV": 4.09, "valence_top_at": "zone-boundary point k = (0.5, 0.5, 0)", "conduction_bottom_at": "Γ", "valence_spin_splitting_meV": 0, "valence_spin_splitting_coefficient_α_eV_Å": 0, "conduction_spin_splitting_meV": 0, "conduction_spin_splitting_coefficient_α_eV_Å": 0}, "structure": {"cell": {"a": 4.469, "c": 18.592}, "sites": [["Rb", "2a", 0, 0, 0], ["Na", "4d", 0, 0.5, 0.25], ["Cd", "4e", 0, 0, 0.383], ["F", "2b", 0, 0, 0.5], ["F", "4e", 0, 0, 0.2638], ["F", "8g", 0, 0.5, 0.1202]], "relaxed_in": "r²SCAN", "starting_structure": "a calculated one from the Alexandria database"}, "ground_state": {"method": "r²SCAN", "program": "dft", "energy_above_hull_meV_per_atom": 26, "magnetic_order": "none"}, "notes_on_the_results": {"notes": ["Without the coupling, the valence edge at the zone-boundary point k = (0.5, 0.5, 0.5) has three levels within 281 meV. With it, the second pair of levels there lies under 1 meV lower than the first, and the third 280 meV lower. The closest fit to one threefold level has a split-off energy of under 1 meV. That doesn't count as a value, since unrelated levels can fit so small an energy by chance.", "Without the coupling, the conduction edge isn't a threefold level that lies clear of the other bands, so it gets no split-off energy."]}, "run_times": {"this_property": ["r²SCAN+SOC single point with band energies (12 atoms, 75 k-points, with a search for the band edges over many further k-points): 5 s on 16 vCPUs (AMD EPYC)."]}}